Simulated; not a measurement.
{"material": "amorphous Si₅₄La₄₀B₆ oxynitride with 35% N", "nominal_atomic_percent": {"B": 2.39, "La": 15.96, "N": 21.04, "O": 39.07, "Si": 21.54}, "how_its_cells_were_made": "The learned potential PET-MAD-S 1.6 cooled 6 melts of about 101 atoms (starting temperature 3900 to 4500 K) at 110 to 120 K/ps, with its pressure corrected to DFT's, to 45% of their starting temperature, and then to 300 K in a few ps. VASP, in r²SCAN+rVV10 without spin, then relaxed each glass's atoms and volume at 0 K. Springs kept the hot anions from pairing. So fast a quench leaves more disorder than a real glass has, and the composition may really crystallise or unmix.", "cell": "Number 3 of 6. One cell's values scatter about the glass's.", "atoms_in_the_cell": {"B": 2, "La": 16, "N": 20, "O": 39, "Si": 21}, "structure": {"method": "A learned potential's quench, last relaxed in r²SCAN+rVV10 by our DFT code.", "cubic_cell_side_angstrom": 11.125, "positions_angstrom": {"B": [[2.28, 6.29, 4.88], [9.36, 10.19, 8.56]], "La": [[10.86, 1.7, 8.7], [10.22, 9.31, 3.86], [3.88, 4.15, 7.26], [6.42, 10.15, 9.57], [6.94, 3.48, 2.5], [4.62, 0.24, 1.92], [0.88, 5.53, 9.62], [3.0, 8.07, 7.45], [9.69, 8.86, 0.17], [7.3, 1.62, 6.41], [0.01, 5.73, 2.73], [2.03, 8.1, 1.07], [2.68, 3.61, 1.62], [5.2, 6.89, 4.33], [9.91, 1.88, 4.12], [7.43, 7.36, 7.32]], "N": [[1.1, 5.49, 4.99], [8.1, 5.63, 9.2], [6.56, 10.64, 3.06], [3.69, 10.6, 7.39], [5.34, 8.09, 8.61], [10.15, 4.85, 0.05], [9.63, 5.28, 5.98], [6.19, 9.43, 0.67], [8.57, 11.05, 4.93], [2.48, 7.25, 3.84], [8.51, 5.81, 3.13], [4.12, 8.8, 2.44], [10.69, 0.32, 2.33], [8.46, 10.82, 0.65], [5.22, 2.94, 5.94], [5.94, 3.49, 9.39], [10.17, 1.89, 11.02], [2.02, 1.8, 6.87], [8.38, 8.65, 2.31], [1.71, 9.88, 3.2]], "O": [[3.84, 9.16, 5.15], [0.75, 9.97, 0.1], [1.82, 8.6, 9.39], [5.28, 1.02, 10.78], [7.08, 5.98, 5.4], [6.19, 7.02, 2.01], [7.4, 4.37, 0.34], [8.03, 3.64, 7.54], [4.25, 7.73, 0.04], [1.1, 1.17, 4.26], [10.55, 7.66, 5.35], [10.98, 7.83, 1.83], [9.88, 2.44, 6.48], [8.91, 0.27, 8.21], [3.51, 0.56, 4.84], [8.58, 9.09, 8.81], [3.35, 6.2, 5.87], [10.75, 10.08, 8.88], [1.81, 0.25, 9.14], [6.97, 8.65, 5.13], [5.94, 5.42, 7.61], [3.36, 6.22, 9.08], [2.34, 1.18, 1.91], [8.62, 1.99, 2.14], [8.37, 6.76, 0.54], [6.19, 1.02, 8.37], [10.67, 4.05, 8.27], [0.24, 3.42, 2.01], [5.88, 10.87, 5.66], [4.91, 3.74, 0.82], [0.67, 6.6, 7.48], [2.91, 3.04, 4.47], [5.61, 5.89, 10.46], [8.11, 3.61, 4.56], [1.8, 5.76, 1.03], [4.87, 4.63, 3.69], [5.07, 2.18, 3.19], [3.78, 1.98, 8.81], [1.23, 3.42, 10.66]], "Si": [[1.08, 10.0, 9.66], [7.11, 10.22, 4.62], [7.9, 7.05, 2.12], [7.42, 9.99, 1.76], [11.12, 6.27, 6.01], [8.6, 5.35, 10.78], [5.85, 4.37, 10.84], [10.9, 3.34, 0.4], [8.34, 5.24, 4.75], [9.52, 0.96, 1.17], [1.22, 0.32, 2.73], [2.89, 0.83, 7.96], [4.6, 3.17, 4.41], [2.95, 8.86, 3.7], [9.61, 3.94, 7.05], [4.69, 6.98, 9.71], [7.01, 4.57, 8.46], [4.28, 10.64, 5.83], [2.34, 1.66, 5.22], [5.32, 1.88, 9.42], [5.22, 8.23, 1.3]]}}, "density": {"method": "The volume that VASP's r²SCAN+rVV10 gave after the learned potential's quench.", "known_error": "It was 4% from the measured density (root mean square) in 45 oxide glasses and dense films.", "g_per_cm3": 4.51}, "thermal_conductivity": {"method": "Calculated by the harmonic theory of Allen and Feldman, in r²SCAN+rVV10 without spin, by our plane-wave PAW DFT code. That relaxed the cell's atoms again at its volume, to 0.003 eV/Å, and found its force constants by perturbation theory, at 500 eV and Γ. They were interpolated to 4×4×4 wavevectors, with the long-ranged forces of the Born charges. A mode's diffusivity sums its couplings to the others by the heat flux, and we gave that sum's delta function a Gaussian's standard deviation of 1.3 meV, which is four spacings of the lower half of the modes. The modes have Bose–Einstein statistics, and the structure is frozen at every temperature. Anharmonicity, the long free paths of sound waves, any electrons' heat and a film's interfaces are left out.", "known_error": "It usually reads low, and it failed its check on films. For about 55 bulk oxide glasses at room temperature, it gave a median 0.8 of the measured value, and 0.65 to 1.1 for eight in ten. About a quarter of those were measured as diffusivities, which we multiplied by our own heat capacities. For 19 oxide and nitride films the median was 0.8 too, but that range was 0.5 to 1.6, and it predicted the changes between one laboratory's films no better than assuming none. In–Zn and In–Ga–Zn oxides read 0.45 to 0.75, and no oxide of Hf or Zr could be checked. Other temperatures are nearly unchecked, and the cold values can be much lower still, as Si₃N₄'s was at 100 K.", "cautions": ["Some of these results are doubtful; see the notes after them."], "at_300_k_w_per_m_k": 0.667, "along_x_y_and_z_at_300_k_w_per_m_k": [0.685, 0.689, 0.626], "by_temperature_w_per_m_k": {"100 K": 0.334, "150 K": 0.461, "200 K": 0.553, "250 K": 0.619, "300 K": 0.667, "400 K": 0.731, "500 K": 0.769, "600 K": 0.792}, "notes_on_the_results": {"cautions": ["In this cell, some interpolated modes away from Γ are imaginary, and are left out."]}}, "dielectric_response": {"method": "Perturbation theory in r²SCAN+rVV10 by our DFT code, on a shifted 2×2×2 mesh, with the ions' part from the harmonic modes at Γ. One soft mode can dominate that part in a cell.", "known_error": "These weren't themselves checked against measurements. In 356 oxide cells both constants were a median 2% above those of a method in VASP, whose static constant erred by about 25% against measured oxides. That one was 1.6 to 1.8 times too high for five of nine films with much La or Zr, and only 0.4 to 0.6 of the four highest measured constants, those of Nb₂O₅, SrTa₂O₆, LaLuO₃ and a bismuth borate.", "electronic_dielectric_constant": 3.81, "static_dielectric_constant": 17.1, "mean_born_charges_e": {"B": 2.11, "La": 4.0, "N": -2.51, "O": -2.2, "Si": 3.22}}, "run_times": ["r²SCAN+rVV10 relaxation, perturbation theory with a field and Allen–Feldman sums in our DFT code (98 atoms): 516 s on 16 vCPUs (AMD EPYC)."]}